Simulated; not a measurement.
{"formula": "ScNi5", "space_group": "F-43m", "property": "Bader charges", "method": {"name": "r²SCAN, with Bader's analysis of the density", "program": "our DFT code", "known_error": "In our tests on over 100 crystals, our DFT code's and VASP's mean charges of an element differed by 0.01 e in the median, and by about 0.3 e at most, in perchlorates, where our DFT code's match a calculation with all the electrons."}, "notes": ["Sites are numbered by element in the order of the structure's list, and are given only where an element's atoms differ by 0.05 e or more.", "A Bader charge is not an oxidation state: in a salt it's usually smaller, and in an alloy it also counts how the atoms share the space.", "Our own script averages the atoms' charges, and gives any maximum of the density on a bond between two like atoms of a non-metal or metalloid to those atoms.", "Electrons between the atoms, as in an electride, count as an atom's unless the density has a maximum there.", "The remaining notes are on the crystal's structure and ground state.", "r²SCAN can give a metal moments that are too large, or that the real one lacks, and can choose the wrong order."], "caution": "The crystal's structure or ground state is in some doubt; see the notes after the results.", "values": {"mean_charges_e": {"Sc": 1.6, "Ni": -0.32}, "charges_of_unlike_sites_e": {"Ni1": -0.1, "Ni2": -0.38}, "mean_basin_volumes_Å3": {"Sc": 9.8, "Ni": 12.6}}, "structure": {"cell": {"a": 6.636}, "sites": [["Sc", "4a", 0, 0, 0], ["Ni", "4c", 0.25, 0.25, 0.25], ["Ni", "16e", 0.6238, 0.6238, 0.6238]], "relaxed_in": "r²SCAN", "starting_structure": "a calculated one from the Alexandria database"}, "ground_state": {"method": "r²SCAN", "program": "our DFT code", "energy_above_hull_meV_per_atom": 41, "magnetic_order": "ferromagnetic"}, "notes_on_the_results": {"notes": ["The remaining notes are on the crystal's structure and ground state.", "Another structure of this formula, a measured one (COD 1523295) in space group P6/mmm, lies 28 meV per atom below the crystal."]}, "run_times": {"this_property": ["Our DFT code, r²SCAN single point with Bader charges (6 atoms, 12×12×12 k-mesh, spin-polarised): 75 s on 4 vCPUs (Intel Xeon)."]}}